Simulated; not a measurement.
{"formula": "Ta3VMo8", "space_group": "Immm", "property": "plasma frequency and Fermi velocity", "method": {"name": "r²SCAN", "program": "The DFT code and BoltzTraP2 26.3.1", "known_error": "In our tests on 28 metals, its plasma frequencies missed the measured ones by 13% in the median and were mostly too high, most of all in the magnets Fe and FeSn, at 1.7 and 2.6 times the measured."}, "notes": ["BoltzTraP2 interpolated the bands from 3872 irreducible k-points. The sums over the Fermi surface are at 300 K, without spin–orbit coupling. The plasma frequency is Drude's, unscreened. All electrons are taken to have one mean free path λ, which isn't calculated. Correlations that make electrons heavier are left out."], "values": {"plasma_frequency_eV": 6.32, "rms_fermi_velocity_1e5_m_per_s": 7.81, "resistivity_times_mean_free_path_1e-16_ohm_m2": 10.2, "lowest_plasma_frequency_eV": 6.09, "highest_plasma_frequency_eV": 6.46, "resistivity_times_mean_free_path_along_best_axis_1e-16_ohm_m2": 9.86, "resistivity_times_mean_free_path_along_worst_axis_1e-16_ohm_m2": 10.6}, "structure": {"cell": {"a": 4.483, "b": 8.949, "c": 9.544}, "sites": [["Ta", "2a", 0, 0, 0], ["Ta", "4h", 0, 0.2483, 0.5], ["V", "2d", 0.5, 0, 0.5], ["Mo", "4i", 0, 0, 0.3322], ["Mo", "4j", 0.5, 0, 0.1721], ["Mo", "8l", 0, 0.2526, 0.1695]], "relaxed_in": "r²SCAN", "starting_structure": "a calculated one from the Alexandria database"}, "ground_state": {"method": "r²SCAN", "program": "dft", "energy_above_hull_meV_per_atom": 15, "magnetic_order": "none"}, "notes_on_the_results": {"notes": ["The plasma frequency is 6.46 eV along b, 6.39 along a and 6.09 along c, with a root mean square of 6.32. On their own k-mesh, these sums have 0.40 states per eV and atom at the Fermi level.", "The resistivity times λ is 9.86 × 10⁻¹⁶ Ω m² along a, 10.2 along b and 10.6 along c, with a harmonic mean of 10.2."]}, "run_times": {"this_property": ["r²SCAN single point with band energies, 13 runs (12 atoms, 288 k-points): from 11 s (bands at 78 k-points) to 49 s (bands at 968 k-points) on 16 vCPUs (AMD EPYC), summing to 6.2 min.", "BoltzTraP2, band interpolation and Boltzmann transport, 4 runs (12 atoms): from 6 s (8 bands, 78 irreducible k-points) to 17 s (9 bands, 1,319 irreducible k-points) on 4 vCPUs (AMD EPYC), summing to 44 s.", "BoltzTraP2, band interpolation and Boltzmann transport (12 atoms, 9 bands, 3,872 irreducible k-points): 2.8 min on 32 vCPUs (AMD EPYC).", "Together these used 3.2 vCPU-hours."]}}